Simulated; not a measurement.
{"formula": "Bi2Cu2HfO4S2", "space_group": "I4/mmm", "property": "refractive index and optical absorption", "method": {"name": "r²SCAN with spin–orbit coupling, by independent particles, with the shift that would give HSE06's gap without the coupling, and without excitons, local fields or phonons", "program": "dft", "known_error": "In our tests it missed 15 measured gaps of compounds of Tl, Pb or Bi by 0.4 eV on average, mostly too low, and eight refractive indices were 4% too high."}, "notes": ["Each transition is smeared by 0.1 eV, which limits how well an onset is placed.", "The remaining notes are on the crystal's structure and ground state.", "r²SCAN binds monovalent Cu in oxides too weakly against divalent Cu and the metal, by about 0.1 eV for each Cu atom in our test against measurement. So it makes Cu₂O unstable against CuO and Cu, though the real one is stable.", "The ground state's two gaps alone don't show whether spin–orbit coupling has inverted the bands.", "r²SCAN puts Cu's and Ag's filled d levels too high, so such a compound's gap is typically 0.8 to 1.5 eV too narrow, and can close.", "With spin–orbit coupling a gap in r²SCAN is usually too narrow, unless the bands are inverted, so it needn't be nearer the real one than the gap without."], "caution": "Some of these results are doubtful; see the notes after them.", "structure": {"cell": {"a": 3.727, "c": 22.893}, "sites": [["Bi", "4e", 0, 0, 0.3881], ["Cu", "4d", 0, 0.5, 0.25], ["Hf", "2a", 0, 0, 0], ["O", "8g", 0, 0.5, 0.054], ["S", "4e", 0, 0, 0.1849]], "relaxed_in": "r²SCAN", "starting_structure": "a calculated one from the Alexandria database"}, "values": {"refractive_index_at_long_wavelengths": 3.07, "electronic_permittivity": 9.44, "refractive_index_at_589_nm": 3.95, "refractive_index_at_589_nm_by_polarisation": {"across c": 4.07, "along c": 3.71}, "birefringence_at_long_wavelengths": 0.033, "birefringence_at_589_nm": 0.359, "abbe_number": null, "onset_of_direct_absorption_at_1_per_μm_eV": 1.51, "onset_above_band_gap_eV": 0.43, "onset_of_direct_absorption_at_10_per_μm_eV": 2.15, "direct_absorption_at_589_nm_per_μm": 7.4, "efficiency_of_an_ideal_solar_cell_0.5_μm_thick_by_direct_absorption_percent": 20.6}, "ground_state": {"method": "r²SCAN", "program": "dft", "energy_above_hull_meV_per_atom": 50, "magnetic_order": "none"}, "notes_on_the_results": {"notes": ["Every transition is moved up by 0.70 eV, which without the coupling would make the least direct gap 1.76 eV, as in HSE06. The coupling narrows r²SCAN's least direct gap by 0.35 eV, to 0.71 eV, which the shift makes 1.41 eV. It narrows r²SCAN's band gap by 0.31 eV, and the same change turns the 1.39 eV in HSE06 into 1.08 eV.", "The absorption at 589 nm is rough: near that height above the edge, a sum on this k-mesh without the coupling is up to 40% off the converged absorption. The absorption that is given below without the coupling is the converged one.", "Some polarisation reaches 1 per μm at 1.47 eV, and at 1.68 eV all of them do, a spread of 0.22 eV. By axis, it is first reached at 1.47 eV across c and 1.68 eV along c.", "Up to 8 eV, the mean ε₂, smoothed by 0.1 eV, has peaks of 8.6 at 2.4 eV, 7.4 at 3.1 eV and 9.4 at 5.9 eV.", "Light of 589 nm lies above the direct gap, so the index there is the real part of a complex one, which we haven't tested and which can change fast with the wavelength. The mean index doesn't rise from 656 nm to 486, where it is 3.58 and 3.21, so it has no Abbe number.", "Sunlight (AM1.5G) offers 44.5 mA/cm² above the band gap of 1.08 eV, of which a film 500 nm thick on a mirror, with no reflection at its front, absorbs 28.7 by direct transitions. With only the radiative loss of a perfect absorber with that gap, a film's efficiency would be 20.6%. With so indirect a gap a real film also absorbs with a phonon's help, as silicon does, and could be far more efficient.", "Without the coupling, by the same functional and shift, absorption would reach 1 per μm at 1.81 eV, which is 0.42 eV above its band gap of 1.39 eV; the spread between polarisations would be 0.42 eV; at 589 nm the absorption would be 2.0 per μm and the index 3.25; a film's efficiency would be 18.1%."]}, "run_times": {"this_property": ["r²SCAN single point, 2 runs (11 atoms): 8 s (72 k-points) and 10 s (256 k-points) on 4 vCPUs (AMD EPYC).", "HSE06 single point with band energies (11 atoms, 147 k-points, bands at 3 k-points): 35 s on 16 vCPUs (AMD EPYC).", "r²SCAN+SOC single point with band energies (11 atoms, 100 k-points, with a search for the band edges over many further k-points): 13 s on 16 vCPUs (AMD EPYC).", "r²SCAN+SOC ground state and band symmetries (11 atoms, 8×8×8 k-mesh): 53 s on 16 vCPUs (AMD EPYC).", "r²SCAN+SOC single point with independent-particle optics (11 atoms, 144 k-points, 9,216-point k-mesh for the optics, 80 empty bands): 20 min on 32 vCPUs (AMD EPYC).", "r²SCAN single point with independent-particle optics (11 atoms, 144 k-points, 9,216-point k-mesh for the optics, 40 empty bands): 2.9 min on 16 vCPUs (AMD EPYC).", "r²SCAN single point with independent-particle optics (11 atoms, 200 k-points, 40 empty bands, k·p interpolation between the k-points): 2.0 min on 4 vCPUs (AMD EPYC).", "Together these used 12 vCPU-hours."]}}